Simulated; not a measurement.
{"formula": "CdZnSe2", "space_group": "Pmn2_1", "property": "doping limits", "method": {"name": "r²SCAN+rVV10 supercells of the charged native defects, at one k-point, corrected for their size, and set against HSE06's band edges", "program": "VASP 6.6.1, with our DFT code for the band edges and the permittivity, and pydefect 0.10.1 for the correction", "known_error": "Where two crystals' limits differed by 0.75 eV or more, the one with the lower value had reached the higher measured carrier density in 26 of 26 p-type pairs, mostly against three oxides, and 36 of 47 n-type ones, and in wide gaps the limits can be too hopeful by 0.7 eV or more."}, "notes": ["The limits are from vacancies of Cd, Zn and Se; interstitial Cd, Zn and Se; the antisites Se on Cd, Se on Zn, Cd on Se and Zn on Se. Net charges are in brackets, with any spin. With its electrons paired, each is taken at its usual charges, or, if it has none, at growing charges of both signs, up to one that is too great for it, and beyond 4 only as far as its ions' full charges lead. Unpaired electrons are tried where one of those states has a level for them. A listed state needn't be the defect's stable one anywhere in the gap, and at a high charge may include carriers that the host traps beside it. The supercell has 48 atoms, and its images lie 9.9 Å apart. There, at one mean-value k-point, away from Γ, VASP relaxed 66 defect structures with PBEsol, and then, with r²SCAN+rVV10, each defect's best at each charge that it held. A relaxation stops, often at its first step in the second functional, once it is predicted to gain under 4 meV more in the first or 8 meV in the second, and that gain is counted. One that runs out of steps may have up to 50 meV left. The size correction (after Kumagai and Oba) uses a static permittivity of 9.4 to 9.8 by axis.", "A limit is the Fermi level at which the first of these native defects costs nothing, and says nothing of whether a dopant dissolves or is shallow.", "The remaining notes are on the crystal's structure and ground state.", "The gap in r²SCAN+rVV10 is typically 20 to 30% too narrow, by our tests."], "values": {"host_band_gap_eV": 1.85, "p_type_limit_above_valence_band_eV": -0.45, "n_type_limit_below_conduction_band_eV": -0.4, "growth_for_these_limits": "the best for each doping"}, "structure": {"cell": {"a": 4.119, "b": 7.26, "c": 6.751}, "sites": [["Cd", "2a", 0, 0.0935, 0], ["Zn", "2a", 0, 0.4228, 0.4973], ["Se", "2a", 0, 0.1042, 0.6106], ["Se", "2a", 0, 0.4351, 0.1325]], "relaxed_in": "r²SCAN+rVV10", "starting_structure": "a calculated one from the Alexandria database"}, "ground_state": {"method": "r²SCAN+rVV10", "program": "our DFT code", "energy_above_hull_meV_per_atom": 17, "magnetic_order": "none"}, "notes_on_the_results": {"notes": ["Aligned by the mean electrostatic potential, HSE06's valence-band top lies 0.29 eV below r²SCAN+rVV10's, and its conduction-band bottom 0.25 eV above r²SCAN+rVV10's, whose gap is 1.31 eV with the supercell's settings. The chemical potentials are bounded by the crystal's competing phases, calculated in our DFT code with r²SCAN+rVV10 at 0 K. Any lower form of its own formula is ignored. These energies put the crystal 17 meV per atom above its competing phases of other formulas, which is within the functional's error, so it is taken as level with them, which narrows the chemical potentials' range or fixes them.", "p-type limit: −0.45 eV, counted from the valence-band top into the gap, and so inside the band. Only with the Fermi level there would interstitial Cd (2+) and Se on Cd (2+) cost nothing. This is with chemical potentials, counted from the elements at 0 K, of −1.45 eV for Cd, −1.65 eV for Zn and 0.00 eV for Se, in equilibrium with solid CdSe from the Materials Project and solid ZnSe from the Materials Project.", "In that growth, with the Fermi level at the valence-band top, the formation energies, in the order in which the donors would pin it, are 0.89 eV for interstitial Cd (2+), 0.89 eV for Se on Cd (2+), 1.09 eV for interstitial Zn (2+), 1.10 eV for Se on Zn (2+), 1.38 eV for the Se vacancy (2+), 3.54 eV for Cd on Se (4+), 3.56 eV for Zn on Se (4+), 0.99 eV for Se on Cd (+, spin 1/2), 1.12 eV for Se on Zn (+, spin 1/2), 2.82 eV for Cd on Se (2+), 4.26 eV for Cd on Se (3+, spin 1/2), 4.32 eV for Zn on Se (3+, spin 1/2), 3.50 eV for Zn on Se (2+), 2.23 eV for interstitial Cd (+, spin 1/2), 2.30 eV for interstitial Zn (+, spin 1/2), 4.02 eV for Cd on Se (+, spin 1/2) and 4.44 eV for Zn on Se (+, spin 1/2). Where a defect costs more at a greater charge, by these energies it never takes that charge with the Fermi level in the gap. Interstitial Cd (2+) has 6 Se at 2.81 to 3.15 Å, 3 Zn at 2.91 to 3.38 Å and 3 Cd at 2.97 to 3.37 Å.", "n-type limit: −0.40 eV, counted from the conduction-band bottom into the gap, and so inside the band. Only with the Fermi level there would the Zn vacancy (2−) cost nothing. This is with chemical potentials, counted from the elements at 0 K, of 0.00 eV for Cd, −0.20 eV for Zn and −1.45 eV for Se, in equilibrium with elemental Cd, solid CdSe from the Materials Project and solid ZnSe from the Materials Project.", "In that growth, with the Fermi level at the conduction-band bottom, the formation energies, in the order in which the acceptors would pin it, are 0.81 eV for the Zn vacancy (2−), 0.91 eV for the Cd vacancy (2−), 1.80 eV for the Se vacancy (2−), 1.41 eV for the Se vacancy (−, spin 1/2), 6.09 eV for Zn on Se (4−), 6.15 eV for Cd on Se (4−), 3.25 eV for Zn on Se (2−), 3.27 eV for Cd on Se (2−), 4.99 eV for Cd on Se (3−, spin 1/2), 3.51 eV for interstitial Se (2−), 2.26 eV for the Zn vacancy (−, spin 1/2), 2.31 eV for the Cd vacancy (−, spin 1/2), 2.68 eV for Cd on Se (−, spin 1/2), 2.69 eV for Zn on Se (−, spin 1/2) and 3.71 eV for interstitial Se (−, spin 1/2). Where a defect costs more at a greater charge, by these energies it never takes that charge with the Fermi level in the gap. Around the Zn vacancy (2−), its 4 nearest Se (at first 2.44 to 2.48 Å away) move about 0.1 Å inwards.", "Se on Cd (4+), Se on Cd (3+), Se on Zn (4+) and Se on Zn (3+) are left out, since each doesn't hold that charge here, and takes electrons from the valence band or from distant atoms. Zn on Se (3−) is left out, since it doesn't hold that charge here, and gives electrons to the conduction band or to distant atoms. Whether a defect holds a charge was tested only in PBEsol or r²SCAN, so a state that is left out might be held with the Fermi level between r²SCAN's band edge and HSE06's. Both limits lie beyond r²SCAN's own band edges, so such a state could pin the Fermi level sooner. A hole or an electron in a wide orbital that is made of a band's own states is taken to move with that band's edge from r²SCAN to HSE06. The formation energies above include that change, which is 0.29 eV for the Cd vacancy (−, spin 1/2) and 0.29 eV for the Zn vacancy (−, spin 1/2).", "The remaining notes are on the crystal's structure and ground state.", "Another structure of this formula, one built by analogy in space group I-42d, lies 13 meV per atom below the crystal."]}, "run_times": {"this_property": ["Our DFT code, r²SCAN single point, 2 runs (8 atoms): 6 s (54 k-points) and 13 s (180 k-points) on 4 vCPUs (AMD EPYC).", "Our DFT code, r²SCAN single point with band energies, 3 runs (8 atoms): from 7 s (54 k-points, bands at 4 k-points) to 16 s (108 k-points, bands at 4 k-points) on 4 vCPUs (AMD EPYC), summing to 36 s.", "Our DFT code, HSE06 single point (8 atoms, 108 k-points): 83 s on 16 vCPUs (AMD EPYC).", "Our DFT code, r²SCAN DFPT Γ-point phonons, permittivity and Born charges with their ground state (8 atoms, 128 k-points, further k-points of its own for the field's response): 2.5 min on 16 vCPUs (AMD EPYC).", "pydefect, finite-size charge corrections, 98 runs: 2 to 3 s each on 4 vCPUs, summing to 3.4 min.", "Its runs, timed or not, include those on the perfect crystal, and any on an element, but not those behind its hull of competing phases."]}}